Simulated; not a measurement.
{"formula": "FePd12Al3", "space_group": "P4/mmm", "property": "magnetic ground state among collinear orders", "method": {"name": "r²SCAN", "program": "dft", "known_error": "On metals of V to Ni other than oxides and halides in our tests, it told rightly whether a magnet has a net moment or is an antiferromagnet in 82 of 96, made strong magnets' net moments 14% too large on average, and gave moments to 13 of 22 that have no magnetic order. Its competing phases and elements may have used any of our builds. Put on one zero, their energies agreed within 0.13 meV per atom in nine of ten, but about one magnetic run in fifty ended in another state."}, "notes": ["The moments are spins alone, and a site's is that within a sphere whose radius is about 0.4 of its atom's shortest bond.", "A label such as Pd1 counts that element's sites, in the structure's order.", "r²SCAN puts the magnetic metals Cr, Fe and Co too low in energy beside many of their compounds, so one that has been made can seem unstable, most of all where that element is among its competing phases.", "Plain r²SCAN's moments in the antiferromagnetic metals that we tested were about right where the measured ones are large, but 1 to 2 μB too high where those are about 2 μB or less. Plain r²SCAN also gives moments, small or large, to many metals that have no magnetic order."], "caution": "Some of these results are doubtful; see the notes after them.", "values": {"magnetic_order": "antiferromagnetic", "kind_of_order_is_decided_in_this_method": false, "net_moment_μB_per_formula_unit": 0.0, "site_moments_μB": {"Fe": [3.56, -3.56], "Pd1": [0.27, -0.27], "Pd3": [0.07, -0.07], "Pd4": [0.21, -0.21]}, "list_of_orders": [{"order": "the ground state's order (spins opposed in none of the Fe–Fe pairs at 3.88 Å and all at 15.40 Å)", "energy_meV_per_magnetic_atom": -3.1}, {"order": "parallel spins", "energy_meV_per_magnetic_atom": 0}, {"order": "spins opposed in 1/4 of the Fe–Fe pairs at 3.88 Å and none at 15.40 Å", "energy_meV_per_magnetic_atom": 39}, {"order": "spins opposed in half of the Fe–Fe pairs at 3.88 Å and all at 15.40 Å", "energy_meV_per_magnetic_atom": 40}, {"order": "spins opposed in all of the Fe–Fe pairs at 3.88 Å and all at 15.40 Å", "energy_meV_per_magnetic_atom": 84}]}, "structure": {"cell": {"a": 3.879, "c": 15.396}, "sites": [["Fe", "1a", 0, 0, 0], ["Pd", "1c", 0.5, 0.5, 0], ["Pd", "1d", 0.5, 0.5, 0.5], ["Pd", "2h", 0.5, 0.5, 0.249], ["Pd", "4i", 0, 0.5, 0.124], ["Pd", "4i", 0, 0.5, 0.3744], ["Al", "1b", 0, 0, 0.5], ["Al", "2g", 0, 0, 0.2505]], "relaxed_in": "r²SCAN", "starting_structure": "a calculated one from the Alexandria database"}, "ground_state": {"method": "r²SCAN", "program": "dft", "energy_above_hull_meV_per_atom": 40}, "notes_on_the_results": {"notes": ["By their coarse meshes of k-points, the list's energies can be several meV off.", "The magnetic order is undecided, since the lowest states are too close to rank with confidence. One of them has a net moment of 4.6 μB per formula unit, and the values are for another. Spins are parallel out to 13.98 Å, and opposed in all of the Fe–Fe pairs at 15.40 Å and in none at 15.51 Å. The spins form alternating (001) layers, 15.4 Å apart.", "This is the lowest state found from eight collinear starts. The list's distances and energies, per Fe, are from rougher runs with fewer k-points, on the structure relaxed from parallel spins. With the full k-points, and relaxed only where that promised a gain, this state lies 1.3 meV per Fe below parallel spins. Relaxing this order promised next to no gain, so its structure is the one to which the parallel start relaxed. The list leaves out further states, from +43 up."]}}